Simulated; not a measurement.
{"formula": "MgRuB", "space_group": "Cmcm", "property": "plasma frequency and Fermi velocity", "method": {"name": "r²SCAN", "program": "The DFT code and BoltzTraP2 26.3.1", "known_error": "In our tests on 28 metals, its plasma frequencies missed the measured ones by 13% in the median and were mostly too high, most of all in the magnets Fe and FeSn, at 1.7 and 2.6 times the measured."}, "notes": ["BoltzTraP2 interpolated the bands from 452 irreducible k-points. The sums over the Fermi surface are at 300 K, without spin–orbit coupling. The plasma frequency is Drude's, unscreened. All electrons are taken to have one mean free path λ, which isn't calculated. Correlations that make electrons heavier are left out."], "caution": "The crystal's structure or ground state is in some doubt; see the notes after the results.", "structure": {"cell": {"a": 2.988, "b": 9.057, "c": 5.725}, "sites": [["Mg", "4c", 0, 0.2819, 0.25], ["Ru", "4a", 0, 0, 0], ["B", "4c", 0, 0.5534, 0.25]], "relaxed_in": "r²SCAN", "starting_structure": "a calculated one from the Alexandria database"}, "values": {"plasma_frequency_eV": 4.78, "rms_fermi_velocity_1e5_m_per_s": 6.02, "resistivity_times_mean_free_path_1e-16_ohm_m2": 13.5, "lowest_plasma_frequency_eV": 4.46, "highest_plasma_frequency_eV": 5.19, "resistivity_times_mean_free_path_along_best_axis_1e-16_ohm_m2": 11.6, "resistivity_times_mean_free_path_along_worst_axis_1e-16_ohm_m2": 15.0}, "ground_state": {"method": "r²SCAN", "program": "dft", "energy_above_hull_meV_per_atom": 54, "magnetic_order": "none"}, "notes_on_the_results": {"notes": ["The plasma frequency is 5.19 eV along b, 4.65 along a and 4.46 along c, with a root mean square of 4.78. On their own k-mesh, these sums have 0.31 states per eV and atom at the Fermi level.", "The resistivity times λ is 11.6 × 10⁻¹⁶ Ω m² along b, 14.3 along a and 15.0 along c, with a harmonic mean of 13.5.", "The remaining notes are on the crystal's structure and ground state.", "Another structure of this formula, one from Alexandria in space group Fddd, lies 31 meV per atom below the crystal."]}, "run_times": {"this_property": ["r²SCAN single point with band energies, 2 runs (6 atoms, 540 k-points): 14 s (bands at 171 k-points) and 17 s (bands at 320 k-points) on 4 vCPUs (AMD EPYC).", "r²SCAN single point with band energies (6 atoms, 540 k-points, bands at 452 k-points): 5 s on 16 vCPUs (AMD EPYC).", "BoltzTraP2, band interpolation and Boltzmann transport, 2 runs (6 atoms, 3 bands): 5 s (171 irreducible k-points) and 5 s (452 irreducible k-points) on 4 vCPUs (AMD EPYC).", "Together these used 4.1 vCPU-minutes."]}}